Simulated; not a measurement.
{"formula": "C2H7GdO8S", "space_group": "P-1", "property": "Bader charges", "method": {"name": "r²SCAN+rVV10, with Bader's analysis of the density", "program": "our DFT code", "known_error": "In our tests on over 100 crystals, our DFT code's and VASP's mean charges of an element differed by 0.01 e in the median, and by about 0.3 e at most, in perchlorates, where our DFT code's match a calculation with all the electrons."}, "notes": ["Sites are numbered by element in the order of the structure's list, and are given only where an element's atoms differ by 0.05 e or more.", "A Bader charge is not an oxidation state: in a salt it's usually smaller, and in an alloy it also counts how the atoms share the space.", "Our own script averages the atoms' charges, and gives any maximum of the density on a bond between two like atoms of a non-metal or metalloid to those atoms.", "The remaining notes are on the crystal's structure and ground state.", "The gap in r²SCAN+rVV10 is typically 20 to 30% too narrow, by our tests.", "r²SCAN+rVV10 can choose the wrong magnetic order, or give one to a crystal that really has none."], "caution": "The crystal's structure or ground state is in some doubt; see the notes after the results.", "values": {"mean_charges_e": {"Gd": 2.33, "H": 0.4, "C": 0.8, "O": -1.35, "S": 4.09}, "charges_of_unlike_sites_e": {"H1": 0.64, "H2": 0.65, "H3": 0.64, "H4": 0.64, "H5": 0.07, "H6": 0.11, "H7": 0.07, "C1": 1.65, "C2": -0.05, "O1": -1.27, "O2": -1.43, "O3": -1.3, "O4": -1.3, "O5": -1.42, "O6": -1.26, "O7": -1.42, "O8": -1.43}, "mean_basin_volumes_Å3": {"Gd": 13.8, "H": 3.1, "C": 7.4, "O": 14.7, "S": 3.4}}, "structure": {"cell": {"a": 6.693, "b": 6.812, "c": 8.557, "alpha": 68.32, "beta": 89.84, "gamma": 72.83}, "sites": [["Gd", "2i", 0.1185, 0.1477, 0.1323], ["H", "2i", 0.0724, 0.5206, 0.7108], ["H", "2i", 0.1155, 0.2962, 0.4268], ["H", "2i", 0.1759, 0.8188, 0.5069], ["H", "2i", 0.4036, 0.8159, 0.4486], ["H", "2i", 0.485, 0.3135, 0.2804], ["H", "2i", 0.4139, 0.4716, 0.8381], ["H", "2i", 0.4531, 0.5514, 0.3354], ["C", "2i", 0.2614, 0.6148, 0.1147], ["C", "2i", 0.4574, 0.4915, 0.2336], ["O", "2i", -0.0032, 0.6811, 0.6589], ["O", "2i", 0.1624, 0.9722, 0.7368], ["O", "2i", 0.1722, 0.8196, 0.0809], ["O", "2i", 0.1811, 0.5199, 0.0401], ["O", "2i", 0.21, 0.2406, 0.8457], ["O", "2i", 0.2524, 0.8747, 0.4119], ["O", "2i", 0.3166, 0.2502, 0.5743], ["O", "2i", 0.4885, 0.0513, 0.1681], ["S", "2i", 0.3005, 0.1014, 0.7473]], "relaxed_in": "r²SCAN+rVV10", "starting_structure": "a calculated one from the Materials Project"}, "ground_state": {"method": "r²SCAN+rVV10", "program": "our DFT code", "energy_above_hull_meV_per_atom": 31, "magnetic_order": "ferromagnetic", "kind_of_order_is_decided_in_this_method": false}, "notes_on_the_results": {"notes": ["The remaining notes are on the crystal's structure and ground state.", "The magnetic order is undecided, since the lowest states are too close to rank with confidence."]}, "run_times": {"this_property": ["Our DFT code, r²SCAN+rVV10 single point with Bader charges (38 atoms, 120 k-points, spin-polarised): 1.8 min on 16 vCPUs (AMD EPYC)."]}}